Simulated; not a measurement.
{"formula": "BiIn2AlS6", "space_group": "C2/c", "property": "refractive index and optical absorption", "method": {"name": "r²SCAN+rVV10 by independent particles, moved to HSE06's gap, without excitons, local fields, phonons or spin–orbit coupling", "program": "dft", "known_error": "In our tests on 54 crystals with direct gaps over 1.2 eV, it missed the refractive index measured below the gap by 3% on average, while Abbe numbers were about a quarter too high, and absorption near the edge was often only half the measured."}, "notes": ["If p, d or f levels of Bi form a band edge, spin–orbit coupling mixes them, which can brighten a weak or forbidden transition, though not one that parity forbids, and can shrink the spread between polarisations.", "The onsets share the error of HSE06's gap. In our tests on 56 compounds of Tl, Pb or Bi, HSE06 without spin–orbit coupling missed the measured gap by 0.5 eV on average, and was usually too wide.", "The remaining notes are on the crystal's structure and ground state.", "Without spin–orbit coupling, the gap in r²SCAN+rVV10 of a compound of Pb, Bi or Po can be far wider than the real one, as it is in PbTe and Bi₂Te₃.", "With spin–orbit coupling a gap in r²SCAN+rVV10 is usually too narrow, so it needn't be nearer the real one than the gap without."], "caution": "Some of these results are doubtful; see the notes after them.", "structure": {"cell": {"a": 11.967, "b": 13.047, "c": 6.923, "beta": 112.37}, "sites": [["Bi", "4e", 0, 0.0997, 0.25], ["In", "8f", 0.1203, 0.4139, 0.1543], ["Al", "4e", 0, 0.8246, 0.25], ["S", "8f", 0.1269, 0.2312, 0.0651], ["S", "8f", 0.1204, 0.4116, 0.5161], ["S", "8f", 0.1297, 0.0676, 0.6777]], "relaxed_in": "r²SCAN+rVV10", "starting_structure": "a calculated one from the Alexandria database"}, "values": {"refractive_index_at_long_wavelengths": 2.59, "electronic_permittivity": 6.7, "refractive_index_at_589_nm": 2.82, "refractive_index_at_589_nm_by_polarisation": {"at 36° from a": 2.71, "along b": 2.84, "at 14° from c": 2.9}, "birefringence_at_long_wavelengths": 0.132, "birefringence_at_589_nm": 0.188, "abbe_number": null, "onset_of_direct_absorption_at_1_per_μm_eV": 2.8, "onset_above_band_gap_eV": 0.65, "onset_of_direct_absorption_at_10_per_μm_eV": 3.04, "direct_absorption_at_589_nm_per_μm": 0, "efficiency_of_an_ideal_solar_cell_0.5_μm_thick_by_direct_absorption_percent": 6.7}, "ground_state": {"method": "r²SCAN+rVV10", "program": "dft", "energy_above_hull_meV_per_atom": 86, "magnetic_order": "none"}, "notes_on_the_results": {"notes": ["Every transition is moved up by 0.49 eV, which makes the least direct gap 2.36 eV, as in HSE06. The band gap in HSE06 is 2.15 eV, and without phonons nothing is absorbed between the two.", "The transition across r²SCAN+rVV10's least direct gap, at Γ, is forbidden or nearly so: its Kane energy 2|p|²/m is under 0.01 eV. The first transition at that point whose mean Kane energy is 1 eV or more lies 0.83 eV higher.", "Direct absorption that is under 1 per μm, but can still matter in a thick piece, begins at the least direct gap of 2.36 eV.", "Some polarisation reaches 1 per μm at 2.76 eV, and at 2.86 eV all of them do, a spread of 0.11 eV. The first polarisation lies at 25° from a and the last at 56° from c, 82° apart.", "Up to 9 eV, the mean ε₂, smoothed by 0.1 eV, has a peak of 9.5 at 4.3 eV.", "The mean index rises by 0.2421 from 656 to 486 nm, for an Abbe number of 7.5, which doesn't count, since the crystal absorbs at or near those wavelengths.", "Sunlight (AM1.5G) offers 11.6 mA/cm² above the band gap of 2.15 eV, of which a film 500 nm thick on a mirror, with no reflection at its front, absorbs 4.0 by direct transitions. With only the radiative loss of a perfect absorber with that gap, a film's efficiency would be 6.7%.", "Spin–orbit coupling, which is left out, narrows the least direct gap by 0.30 eV, and may move the onsets by as much. The absorption at 589 nm could then be much stronger."]}, "run_times": {"this_property": ["HSE06 single point with band energies (20 atoms, 24 k-points, bands at 4 k-points): 25 s on 32 vCPUs (AMD EPYC).", "r²SCAN+rVV10 single point with independent-particle optics (20 atoms, 36 k-points, 171 bands, k·p interpolation between the k-points): 30 s on 16 vCPUs (AMD EPYC).", "r²SCAN+rVV10 single point with independent-particle optics (20 atoms, 36 k-points, 1 k-point for the optics, 35 empty bands): 16 s on 16 vCPUs (AMD EPYC).", "Together these used 26 vCPU-minutes."]}}